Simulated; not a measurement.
{"formula": "CuV2S4", "space_group": "Fd-3m", "property": "sound speeds, the Debye temperature, and rough estimates of the thermal conductivity", "method": {"name": "Christoffel's equation for sound, starting from the crystal as relaxed in r²SCAN+rVV10", "program": "dft", "in_general": "The elastic constants, from strained cells in the ground state's own method, give the speeds and the Debye temperature. Cahill's model gives the conductivity of a glass, and Slack's formula a rough one for the crystal, with no scattering calculated and the anharmonicity guessed from Poisson's ratio. In our test on 51 measured crystals, with r²SCAN's elastic constants, Slack's was typically off by a factor of 2.6, either way. The ground state's own program gives the stresses. Our own scripts fit the elastic constants to them, and apply the published formulas.", "caveats": ["The ground state's runs didn't search the filling of the open d or f shell, so a state of lower energy, perhaps with a gap, may have been missed."]}, "structure": {"origin_choice": 2, "cell": {"a": 9.822}, "sites": [["Cu", "8a", 0.125, 0.125, 0.125], ["V", "16d", 0.5, 0.5, 0.5], ["S", "32e", 0.2555, 0.2555, 0.2555]], "relaxed_in": "r²SCAN+rVV10", "starting_structure": "a calculated one from the Materials Project"}, "values": {"longitudinal_sound_speed_of_a_polycrystal_in_km/s": null, "shear_sound_speed_of_a_polycrystal_in_km/s": null, "Debye_mean_of_the_sound_speeds_in_km/s": null, "highest_sound_speed_in_any_direction_in_km/s": null, "lowest_sound_speed_in_any_direction_in_km/s": null, "acoustic_impedance_of_a_polycrystal_in_MRayl": null, "Debye_temperature_from_the_elastic_constants_in_K": null, "least_lattice_thermal_conductivity_at_300_K_by_Cahill's_model_in_W/(m_K)": null, "lattice_thermal_conductivity_at_300_K_by_Slack's_formula_in_W/(m_K)": null}, "notes_on_the_results": {"notes": ["Sound, from the elastic constants by the DFT code's r²SCAN+rVV10: not settled. A strained cell lies 1.2 meV per atom lower than it would if its stress were linear in the strain, so the stresses give no reliable elastic constants. That can happen where a strain lets an open shell's orbitals or spins settle into another state, or where the crystal is near an instability."]}, "run_times": {"this_calculation": ["r²SCAN+rVV10 relaxation in a fixed cell for the elastic constants, 3 runs (14 atoms, 10×10×10 k-mesh, spin-polarised): from 23 s (1 step) to 10 min (6 steps) on 16 vCPUs, summing to 15 min."]}}